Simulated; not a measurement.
{"formula": "Hf8Zn2C3N3", "space_group": "P-3m1", "property": "electric field gradients and quadrupole couplings", "method": {"name": "r²SCAN", "program": "dft", "known_error": "In our tests on 74 crystals, 83 quadrupole couplings of various elements lay typically 10% from the measured ones, and within 25% four times in five, though small ones can be far off."}, "notes": ["The gradients are for atoms at rest. Vzz is the tensor's principal value of largest size. A coupling is the size of eQVzz/h, for the isotope's tabulated quadrupole moment Q (Stone, IAEA, INDC(NDS)-0833, 2021). A site's number counts its element's sites in the structure's order.", "Spin–orbit coupling is left out, which can move the gradients at and beside Hf. In our tests it moved some heavy elements' by next to nothing, and Bi's in Bi₂Se₃ by over half."], "values": {"sites": {"Hf1": {"Vzz_1e21_V_per_m2": 15.1, "asymmetry": 0.0, "isotope": "177Hf", "quadrupole_coupling_size_MHz": 1228, "highest_NQR_line_MHz": 263}, "Hf2": {"Vzz_1e21_V_per_m2": 8.19, "asymmetry": 0.0, "isotope": "177Hf", "quadrupole_coupling_size_MHz": 667, "highest_NQR_line_MHz": 143}, "Hf3": {"Vzz_1e21_V_per_m2": -0.09, "asymmetry": 0.0, "isotope": "177Hf", "quadrupole_coupling_size_MHz": 7.1, "highest_NQR_line_MHz": 1.52}, "Hf4": {"Vzz_1e21_V_per_m2": 1.52, "asymmetry": 0.0, "isotope": "177Hf", "quadrupole_coupling_size_MHz": 124, "highest_NQR_line_MHz": 26.5}, "Zn": {"Vzz_1e21_V_per_m2": -11.3, "asymmetry": 0.0, "isotope": "67Zn", "quadrupole_coupling_size_MHz": 33.3, "highest_NQR_line_MHz": 10.0}, "C1": {"Vzz_1e21_V_per_m2": 0.61, "asymmetry": 0.0}, "C2": {"Vzz_1e21_V_per_m2": 0.52, "asymmetry": 0.0}, "N1": {"Vzz_1e21_V_per_m2": -0.69, "asymmetry": 0.0, "Vzz_axis": "along c", "isotope": "14N", "quadrupole_coupling_size_MHz": 0.343, "highest_NQR_line_MHz": 0.257}, "N2": {"Vzz_1e21_V_per_m2": -0.36, "asymmetry": 0.0, "Vzz_axis": "along c", "isotope": "14N", "quadrupole_coupling_size_MHz": 0.179, "highest_NQR_line_MHz": 0.134}}}, "structure": {"cell": {"a": 3.251, "c": 24.439}, "sites": [["Hf", "2c", 0, 0, 0.1603], ["Hf", "2c", 0, 0, 0.3434], ["Hf", "2d", "1/3", "2/3", 0.0533], ["Hf", "2d", "1/3", "2/3", 0.4454], ["Zn", "2d", "1/3", "2/3", 0.2532], ["C", "1a", 0, 0, 0], ["C", "2d", "1/3", "2/3", 0.8875], ["N", "1b", 0, 0, 0.5], ["N", "2d", "1/3", "2/3", 0.6053]], "relaxed_in": "r²SCAN", "starting_structure": "a calculated one from the Open Quantum Materials Database"}, "ground_state": {"method": "r²SCAN", "program": "dft", "energy_above_hull_meV_per_atom": 91, "magnetic_order": "none"}, "notes_on_the_results": {"notes": ["By Löwdin's projections, N1's p orbital along the axis of Vzz holds 1.44 electrons, and the two across it 1.42 each on average; N2's p orbital along the axis of Vzz holds 1.42 electrons, and the two across it 1.40 each on average. These counts move charge from anions to cations, so they compare only between sites with like neighbours, and to about 0.03 electron. In our tests an imbalance of under 0.2 electron followed the gradient poorly.", "At Hf1, Hf2, Hf3, Hf4, Zn, C1 and C2, a coarser mesh of k-points may change the gradient by up to a quarter, or by 0.04 × 10²¹ V/m² where it is small."]}, "run_times": {"this_property": ["r²SCAN single point with electric field gradients, 2 runs (16 atoms): 23 s (450 k-points) and 38 s (882 k-points) on 16 vCPUs (Intel Xeon).", "r²SCAN single point (16 atoms, 450 k-points): 29 s on 16 vCPUs (Intel Xeon).", "Together these used 24 vCPU-minutes."]}}